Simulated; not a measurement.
{"formula": "SnO2", "space_group": "Pbcn", "property": "Seebeck coefficient against doping and temperature", "of": {"carriers": "electrons"}, "method": {"name": "Boltzmann equation at a constant relaxation time, on HSE06's bands with spin–orbit coupling, as our own script fitted them to its levels and r²SCAN's", "program": "The DFT code and BoltzTraP2 26.3.1", "known_error": "In our only tests with gaps over 1 eV in r²SCAN, on three oxides and TiCoSb, whose gaps reach 2.2 eV, it fell short of all 14 measured coefficients, typically by a third."}, "notes": ["BoltzTraP2 interpolated the bands from 89 k-points that symmetry leaves distinct, and misses further points near the edges by about 2 meV.", "Each mass is that of one parabolic band with as many electrons and the same conductivity or Seebeck coefficient.", "The values without an axis are for grains of all orientations side by side.", "While one sign of carrier conducts, the coefficient depends on how the relaxation time changes with energy, and not on its length. The second set of values has scattering in proportion to the density of states, which in doped crystals missed measurements by more, nearly always falling short, and sometimes had the wrong sign.", "The highest power factor is sought among the dopings of 10¹⁷ to 10²¹ per cm³ that give the coefficient the carriers' own sign, and leave the Fermi level within 0.5 eV of the gap.", "Doping only moves the Fermi level in the static crystal's bands, which is crude at 10²¹ per cm³. Phonon drag and polarons are left out, and whether the crystal can be so doped or so heated isn't calculated.", "The remaining notes are on the crystal's structure and ground state.", "A real form can lie above another if it is made at high pressure or temperature. DFT can also misrank two forms, as r²SCAN puts rutile above anatase, and hcp Co above bcc.", "The gap of an oxide of Zn, Cd, In or tetravalent Sn in r²SCAN is often half the real one."], "caution": "Some of these results are doubtful; see the notes after them.", "values": {"net_doping_per_cm3": [1e+18, 1e+19, 1e+20, 1e+21], "seebeck_coefficient_microvolt_per_K": {"300 K": [-304, -128, -35, null], "600 K": [-394, -204, -66, null], "900 K": [-447, -254, -94, null]}, "seebeck_coefficient_with_scattering_by_density_of_states_microvolt_per_K": {"300 K": [-257, -94, -21, null], "600 K": [-345, -160, -41, null], "900 K": [-397, -206, -60, null]}, "seebeck_coefficient_by_axis_microvolt_per_K": {"a": {"300 K": [-304, -128, -33, null], "600 K": [-393, -203, -65, null], "900 K": [-446, -253, -94, null]}, "b": {"300 K": [-304, -128, -33, null], "600 K": [-393, -203, -65, null], "900 K": [-446, -253, -94, null]}, "c": {"300 K": [-305, -129, -37, null], "600 K": [-395, -206, -69, null], "900 K": [-449, -256, -94, null]}}, "conductivity_over_relaxation_time_1e18_per_ohm_m_s": {"300 K": [0.12, 1.2, 11, null], "600 K": [0.12, 1.2, 11, null], "900 K": [0.12, 1.1, 11, null]}, "conductivity_over_relaxation_time_by_axis_1e18_per_ohm_m_s": {"a": {"300 K": [0.11, 1.1, 9.9, null], "600 K": [0.11, 1.1, 9.8, null], "900 K": [0.11, 1.0, 9.7, null]}, "b": {"300 K": [0.12, 1.2, 11, null], "600 K": [0.12, 1.2, 11, null], "900 K": [0.12, 1.1, 11, null]}, "c": {"300 K": [0.13, 1.3, 12, null], "600 K": [0.13, 1.3, 12, null], "900 K": [0.12, 1.2, 12, null]}}, "fermi_level_above_the_conduction_band_bottom_eV": {"300 K": [-0.02, 0.06, 0.32, null], "600 K": [-0.1, 0.03, 0.32, null], "900 K": [-0.21, -0.01, 0.3, null]}, "conductivity_mass_in_electron_masses": {"300 K": [0.23, 0.23, 0.26, null], "600 K": [0.24, 0.24, 0.26, null], "900 K": [0.24, 0.25, 0.26, null]}, "seebeck_mass_in_electron_masses": {"300 K": [0.23, 0.23, 0.25, null], "600 K": [0.23, 0.23, 0.24, null], "900 K": [0.23, 0.23, 0.24, null]}, "highest_power_factor_over_relaxation_time_1e10_W_per_m_K2_s": {"300 K": 2.0, "600 K": 5.5, "900 K": 10}, "doping_at_that_power_factor_per_cm3": {"300 K": 1e+19, "600 K": 3e+19, "900 K": 5e+19}, "seebeck_coefficient_at_that_power_factor_microvolt_per_K": {"300 K": -131, "600 K": -131, "900 K": -132}, "gap_of_these_bands_eV": 3.02}, "structure": {"cell": {"a": 4.721, "b": 5.758, "c": 15.903}, "sites": [["Sn", "4c", 0, 0.0297, 0.25], ["Sn", "8d", 0.0028, 0.3476, 0.084], ["O", "8d", 0.2082, 0.3745, 0.5294], ["O", "8d", 0.2128, 0.0719, 0.3622], ["O", "8d", 0.2271, 0.3035, 0.1949]], "relaxed_in": "r²SCAN", "starting_structure": "a calculated one from the Materials Project"}, "ground_state": {"method": "r²SCAN", "program": "dft", "energy_above_hull_meV_per_atom": 11, "magnetic_order": "none"}, "notes_on_the_results": {"notes": ["The bands are r²SCAN's, corrected by a fit to HSE06's own levels at 36 k-points. Near the edges the fit misses a point that is left out of it by about 8 meV, on average.", "The bands have a gap of 3.02 eV, against a gap of 1.95 eV in r²SCAN with spin–orbit coupling.", "Within 0.3 eV of their bottom, the conduction bands have minima at Γ (one valley). Near the valence band's top the fit misses one of HSE06's own levels by 34 meV.", "A null Seebeck coefficient at one doping is where the Fermi level would lie over 0.5 eV beyond the gap, which wasn't calculated.", "The remaining notes are on the crystal's structure and ground state.", "The crystal lies 11 meV per atom above another structure of this formula, one from the Materials Project in space group P4_2/mnm."]}, "run_times": {"this_property": ["r²SCAN+SOC single point with band energies, 5 runs (36 atoms, 24 k-points): from 23 s (bands at 4 k-points) to 77 s (bands at 50 k-points) on 16 vCPUs (AMD EPYC), summing to 4.1 min.", "Gaussian-process model of a hybrid's correction to the bands, 3 runs: 1 to 2 s each on 4 vCPUs (AMD EPYC), summing to 4 s.", "HSE06+SOC single point with band energies, 5 runs (36 atoms, 12 k-points, bands at 6 k-points, light settings): 2.1 to 2.4 min each on 32 vCPUs (AMD EPYC), summing to 11 min.", "BoltzTraP2, band interpolation and Boltzmann transport (36 atoms, 29 bands, 89 irreducible k-points): 6 s on 4 vCPUs (AMD EPYC).", "BoltzTraP2, band interpolation and search for valleys (36 atoms, 29 bands, 89 irreducible k-points): 2 s on 4 vCPUs (AMD EPYC).", "Together these used 7.0 vCPU-hours."]}}